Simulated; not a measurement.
{"formula": "Cu3TaTe4", "space_group": "P-43m", "property": "point defect", "of": {"defect": "Cu vacancy"}, "method": {"name": "r²SCAN+rVV10 supercell at one k-point, searched from several starting structures in PBEsol, corrected for its size, and set against HSE06's band edges", "program": "VASP 6.6.1, with our DFT code for the band edges and the permittivity, and pydefect 0.10.1 for the correction", "known_error": "This sort of defect wasn't checked systematically, but donors' levels deeper than 0.1 eV were 0.4 eV from measured ones on average, and anion vacancies' 0.6 eV; formation energies were 0.5 eV off for Schottky and Frenkel pairs, nearly all in halides, and a like calculation of neutral oxygen vacancies was 0.8 eV off."}, "notes": ["Charges from +1 to −1 were calculated, in a supercell of 48 atoms whose images lie 10.2 Å apart. There, at one mean-value k-point, away from Γ, VASP relaxed six defect structures with PBEsol, and then, with r²SCAN+rVV10, the best at each charge that the defect held. A relaxation stops, often at its first step in the second functional, once it is predicted to gain under 4 meV more in the first or 8 meV in the second, and that gain is counted. One that runs out of steps may have up to 50 meV left. The size correction (after Kumagai and Oba) uses a static permittivity of 9.2.", "The remaining notes are on the crystal's structure and ground state.", "r²SCAN+rVV10 puts Cu's and Ag's filled d levels too high, so such a compound's gap is typically 0.6 to 1.1 eV too narrow, and can close."], "caution": "Some of these results are doubtful; see the notes after them.", "structure": {"cell": {"a": 5.903}, "sites": [["Cu", "3c", 0, 0.5, 0.5], ["Ta", "1b", 0.5, 0.5, 0.5], ["Te", "4e", 0.2409, 0.2409, 0.2409]], "relaxed_in": "r²SCAN+rVV10", "starting_structure": "a calculated one from the Materials Project"}, "values": {"host_band_gap_eV": 1.72, "stable_charges": [0, -1], "transition_levels": [{"charges": "0/-1", "above_valence_band_eV": 0.1, "below_conduction_band_eV": 1.62, "kind": "shallow acceptor"}], "formation_energy_with_fermi_level_at_valence_band_top_eV": {"0": 1.08, "-1": 1.18}, "formation_energy_with_fermi_level_in_mid_gap_eV": 0.32, "growth_for_these_energies": {"favours_the_defect": "most", "chemical_potentials_from_elements_at_0_K_eV": {"Cu": -0.29}, "in_equilibrium_with": ["solid TaTe₄ from the Materials Project"]}, "opposite_growth": {"chemical_potentials_from_elements_at_0_K_eV": {"Cu": 0.0}, "in_equilibrium_with": ["elemental Cu"], "adds_to_formation_energy_eV": 0.29}}, "ground_state": {"method": "r²SCAN+rVV10", "program": "our DFT code", "energy_above_hull_meV_per_atom": 0, "magnetic_order": "none"}, "notes_on_the_results": {"notes": ["Aligned by the mean electrostatic potential, HSE06's valence-band top lies 0.35 eV below r²SCAN+rVV10's, and its conduction-band bottom 0.12 eV above r²SCAN+rVV10's, whose gap is 1.25 eV with the supercell's settings. These values leave out spin–orbit coupling, which narrows the ground state's gap by 0.09 eV. Unless it is said below, a deep level stays put while those edges move, so its depth changes by that edge's shift.", "The level (0/−1) is shallow: no deeper state of its hole was found by a search that began in PBEsol, and a hydrogen-like model with a calculated band mass of 0.6 free-electron masses binds it by roughly 0.098 eV.", "At a charge of −1, its 4 nearest Te (at first 2.59 Å away) move about 0.05 Å inwards, and its 2 nearest Ta (at first 2.95 Å away) move by under 0.05 Å on average.", "With the Fermi level at the valence-band top, the formation energy is 1.26 eV at a charge of +1. By these runs that charge is never stable, and in a larger cell the defect may not keep it.", "With the Fermi level less than 0.54 eV below the conduction-band bottom its energy is below zero, so it would form until it had pushed the Fermi level back."]}, "run_times": {"this_property": ["Our DFT code, r²SCAN single point, 2 runs (8 atoms): 6 s (54 k-points) and 14 s (256 k-points) on 4 vCPUs.", "Our DFT code, r²SCAN single point with band energies, 3 runs (8 atoms): from 7 s (5×5×5 k-mesh, bands at 4 k-points) to 19 s (54 k-points, bands at 29 k-points) on 4 vCPUs, summing to 38 s.", "Our DFT code, HSE06 single point with band energies (8 atoms, 5×5×5 k-mesh, bands at 6 k-points): 1.9 min on 16 vCPUs (Intel Xeon).", "Our DFT code, r²SCAN DFPT Γ-point phonons, permittivity and Born charges with their ground state (8 atoms, 5×5×5 k-mesh, further k-points of its own for the field's response): 22 s on 16 vCPUs (AMD EPYC).", "pydefect, finite-size charge corrections, 7 runs: 2 to 3 s each on 4 vCPUs, summing to 15 s.", "Its runs, timed or not, include those on the perfect crystal, and any on an element, but not those behind its hull of competing phases."]}}